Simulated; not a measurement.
{"material": "amorphous Zn₇₁Ge₁₅W₁₄ oxide", "nominal_atomic_percent": {"Ge": 6.17, "O": 58.85, "W": 5.76, "Zn": 29.22}, "how_its_cells_were_made": "The learned potential PET-MAD-S 1.6 cooled 6 melts of about 100 atoms (starting temperature 2200 to 2800 K) at 51 to 150 K/ps, with its pressure corrected to DFT's, to 45% of their starting temperature, and then to 300 K in a few ps. VASP, in r²SCAN+rVV10 without spin, then relaxed each glass's atoms and volume at 0 K. Springs kept the hot anions from pairing. So fast a quench leaves more disorder than a real glass has, and the composition may really crystallise or unmix.", "cells": 6, "density": {"method": "The volume that VASP's r²SCAN+rVV10 gave after the learned potential's quench.", "known_error": "It was 4% from the measured density (root mean square) in 45 oxide glasses and dense films.", "g_per_cm3": 5.78}, "thermal_conductivity": {"method": "Calculated by the harmonic theory of Allen and Feldman, in r²SCAN+rVV10 without spin, by our plane-wave PAW DFT code. That relaxed each cell's atoms again at its volume, to 0.003 eV/Å, and found its force constants by perturbation theory, at 500 eV and Γ. They were interpolated to 4×4×4 wavevectors, with the long-ranged forces of the Born charges. A mode's diffusivity sums its couplings to the others by the heat flux, and we gave that sum's delta function a Gaussian's standard deviation of 0.93 to 0.99 meV, which is four spacings of the lower half of the modes. The modes have Bose–Einstein statistics, and the structure is frozen at every temperature. Anharmonicity, the long free paths of sound waves, any electrons' heat and a film's interfaces are left out.", "known_error": "It usually reads low, and it failed its check on films. For about 55 bulk oxide glasses at room temperature, it gave a median 0.8 of the measured value, and 0.65 to 1.1 for eight in ten. About a quarter of those were measured as diffusivities, which we multiplied by our own heat capacities. For 19 oxide and nitride films the median was 0.8 too, but that range was 0.5 to 1.6, and it predicted the changes between one laboratory's films no better than assuming none. In–Zn and In–Ga–Zn oxides read 0.45 to 0.75, and no oxide of Hf or Zr could be checked. Other temperatures are nearly unchecked, and the cold values can be much lower still, as Si₃N₄'s was at 100 K.", "numerical_tests": "In tests on three to fourteen oxide cells each, other k-points, a higher cutoff or HSE06 moved the value at 300 K by under 2%. Twice the atoms moved Al₂O₃'s by 2%, and SiO₂'s by −1 ± 8%. VASP's force constants, with our own sum, agreed within 3% in two cells.", "at_300_k_w_per_m_k": 0.665, "its_standard_error_over_the_cells": 0.01, "by_cell_at_300_k_w_per_m_k": {"1": 0.662, "2": 0.639, "3": 0.704, "4": 0.634, "5": 0.69, "6": 0.66}, "thermal_diffusivity_at_300_k_mm2_per_s": 0.262, "by_temperature_w_per_m_k": {"100 K": 0.415, "150 K": 0.522, "200 K": 0.589, "250 K": 0.633, "300 K": 0.665, "400 K": 0.704, "500 K": 0.725, "600 K": 0.739}}, "minimum_thermal_conductivity": {"method": "Cahill and Pohl's formula, for comparison, with the speeds of sound from Voigt's averages of VASP's r²SCAN+rVV10 elastic constants. For those a learned potential proposed how the ions follow a strain.", "known_error": "For about 75 oxides and nitrides, the value at 300 K was a median 1.0 times the measured one, and 0.7 to 1.6 for eight in ten. Such cells' Young's moduli average about a fifth under the measured ones, so the speeds are probably a tenth low.", "longitudinal_and_transverse_speeds_km_per_s": [4.56, 2.31], "at_300_k_w_per_m_k": 0.86, "at_high_temperature_w_per_m_k": 0.95}, "thermodynamics": {"method": "Our harmonic sums over the same r²SCAN+rVV10 modes of our DFT code, at constant volume.", "known_error": "They weren't checked against measurements. They leave out anharmonicity, expansion, the glass transition and the configurational entropy.", "heat_capacity_j_per_g_k": {"100 K": 0.21, "150 K": 0.294, "200 K": 0.357, "250 K": 0.404, "300 K": 0.438, "400 K": 0.484, "500 K": 0.511, "600 K": 0.527}, "vibrational_entropy_at_300_k_j_per_k_and_mole_of_atoms": 22.4, "zero_point_energy_mev_per_atom": 65.5}, "vibrations": {"method": "Our sums over the same harmonic r²SCAN+rVV10 modes and Allen–Feldman diffusivities of our DFT code, with the cells pooled. A participation ratio is 1 where all atoms share a mode's energy equally.", "known_error": "They weren't checked against measurements. In four cells of various glasses, VASP's wavenumbers agreed within about 5 cm⁻¹ (root mean square). So small a cell describes the lowest band poorly, and overstates a localised mode's participation ratio.", "columns": ["per cent of the modes", "their mean diffusivity in mm²/s", "per cent of the conductivity at 300 K", "their mean participation ratio at Γ", "per cent of the infrared intensity at Γ, by the Born charges of every cell"], "by_wavenumber_per_cm": {"0 to 50": [2.6, 0.654, 8.6, 0.22, 0.3], "50 to 100": [10.7, 0.398, 21.0, 0.3, 1.1], "100 to 150": [12.4, 0.345, 20.6, 0.35, 2.3], "150 to 200": [9.7, 0.298, 13.6, 0.39, 3.5], "200 to 250": [8.1, 0.262, 9.7, 0.39, 4.0], "250 to 300": [7.4, 0.204, 6.5, 0.37, 5.2], "300 to 350": [6.6, 0.178, 4.8, 0.32, 6.8], "350 to 400": [6.1, 0.158, 3.7, 0.24, 6.9], "400 to 450": [5.5, 0.142, 2.8, 0.19, 8.0], "450 to 500": [5.1, 0.149, 2.5, 0.17, 9.2], "500 to 550": [4.3, 0.141, 1.8, 0.14, 7.4], "550 to 600": [3.7, 0.117, 1.2, 0.1, 5.0], "600 to 650": [2.6, 0.075, 0.5, 0.07, 4.3], "650 to 700": [2.4, 0.082, 0.4, 0.07, 6.8], "700 to 750": [3.1, 0.125, 0.8, 0.09, 9.2], "750 to 800": [3.2, 0.146, 0.8, 0.1, 7.6], "800 to 850": [2.8, 0.133, 0.6, 0.09, 5.3], "850 to 900": [1.7, 0.116, 0.3, 0.06, 4.5], "900 to 950": [1.1, 0.067, 0.1, 0.05, 1.8], "950 to 1000": [1.0, 0.014, 0.0, 0.03, 1.0]}}, "dielectric_response": {"method": "Perturbation theory in r²SCAN+rVV10 by our DFT code, on a shifted 2×2×2 mesh, with the ions' part from the harmonic modes at Γ. One soft mode can dominate that part in a cell, so these are medians over every cell.", "known_error": "These weren't themselves checked against measurements. In 356 oxide cells both constants were a median 2% above those of a method in VASP, whose static constant erred by about 25% against measured oxides. That one was 1.6 to 1.8 times too high for five of nine films with much La or Zr, and only 0.4 to 0.6 of the four highest measured constants, those of Nb₂O₅, SrTa₂O₆, LaLuO₃ and a bismuth borate.", "electronic_dielectric_constant": 3.86, "static_dielectric_constant": 13.1, "mean_born_charges_e": {"Ge": 3.31, "O": -1.95, "W": 5.3, "Zn": 2.2}}, "notes_on_the_results": {"remarks": ["1 of the 6 melts showed Bragg peaks at first, and ended amorphous only when cooled again, faster."]}, "run_times": ["r²SCAN+rVV10 relaxation, perturbation theory with a field and Allen–Feldman sums in our DFT code, 6 runs (99 to 102 atoms): 508 to 751 s each on 16 vCPUs (AMD EPYC)."]}